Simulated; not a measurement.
{"fragment": "SiH3SiH2SiH2", "formula": "Si3H7", "covered_by": "iPr-dad*, 1 in the cell, or 0.6 a nm²", "abbreviations": {"iPr-dad": "1,4-diisopropyl-1,4-diazabutadiene, C8H16N2"}, "face": "NiSi(111)", "about": "Part of a network of reactions for the thermal atomic layer deposition of NiSi on itself. The slab was cut from the crystal at rev-vdW-DF2's lattice (a = 5.156, b = 3.364, c = 5.600 Å), and is 8.2 Å thick, with its lowest 57% of atoms held and Ni and Si outermost. In rev-vdW-DF2 it had the lowest surface energy, by only 1 to 3%, of 39 endings of 9 low-index faces that aren't polar, each in its smallest cell, at chemical potentials midway between those of the film's equilibria with its two neighbouring solids. In rev-vdW-DF2's tests of this slab with Cl, CO and an adatom, a finer k-mesh than the energies' moved an energy of adsorption by up to 0.01 eV (0.8%), a wider cell (where the site was the same) by 0.009 eV (0.7%), and more held layers by 0.03 eV (2.3%), where the percentages are of those energies' mean size.", "method": "Plane-wave PAW DFT in our DFT code. rev-vdW-DF2 made the structures and vibrations, from starts that learned potentials proposed, and r²SCAN+rVV10, optB88-vdW and RPBE are single points on those structures. optB88-vdW is close kin to rev-vdW-DF2, so their agreement shows little. RPBE has no dispersion, so it binds large fragments too weakly, to the slab and to each other. A star marks what is adsorbed. Energies are electronic, with no zero-point energy unless they say so. PET-MAD ran with D3 dispersion. The slab is Ni56Si64, with its lowest 68 atoms held, in a cell of 1.54 nm² by 25 Å, with a dipole correction. Its k-mesh is 2×2 shifted for structures and 3×3 shifted for energies, which are extrapolated from a Gaussian smearing of 0.2 eV. Each energy had a search for lower electronic states. rev-vdW-DF2's also tested for a magnet, and the other methods have spin only where it found one. In a bond or a structure the slab's atoms are marked (s) and the layer's (l), and z is from the slab's highest atom under the layer alone. Atoms count as bonded within 1.22 times the sum of their covalent radii plus 0.1 Å, and hollows of different stacking aren't told apart. Wavenumbers are with the slab held still, so by the reduced mass the stretch of a bond to one of its atoms is too low, by up to about half where that atom is much the lighter. The layer is held still too, so the stretch of a heavy atom's bond to one of its light atoms can be several times too low. The layer's copies are spectators, and whatever the equation names is added to them. Every structure has that same count, which stay whole on the slab but are arranged anew, and its energy is taken against the layer alone, as its own search arranged it, which needn't be the lowest way. What is added can squeeze the spectators into the rest of a small cell, which can cost more than on a wide face at this coverage. Only a metal atom that is added, bare or in a complex, may bond to spectators, and not if one of its ligands is their like. Any other bond to one counts as another species, and so as another step. Whether such a layer would form, or last at a process's temperature, isn't tested here.", "the_layer_alone_in_rev-vdW-DF2": {"copies_by_their_bonds": {"C to 1 Si; N to 1 Si (×2)": 1}}, "known_errors": ["Against 9 binding energies of H, O and small molecules on Ru, Rh and Ir, derived from measurements, the mean absolute error was 0.33 eV (29% of the mean size) in rev-vdW-DF2, 0.49 (43%) in r²SCAN+rVV10, 0.33 (29%) in optB88-vdW and 0.29 (25%) in RPBE. In rev-vdW-DF2, all of them were too strong. RPBE's error is mostly that of NH₃ and two alkanes, which it binds too weakly or not at all. In rev-vdW-DF2, 7 differences between them of over 0.2 eV (0.61 on average) were 25% off, and 100% had the right sign. So rev-vdW-DF2 missed our pass mark (0.2 eV and 25%, with differences under 50% off and 85% right in sign). Trends between faces are barely tested. No measured case had a halogen, a precursor or a large ligand, or was on Mo or a compound.", "That check is of clean faces. Among spectators only two values were checked, water's binding among O on Ru and CO's barrier to burning among O on Rh (with 0.44 of a layer, against the measured 0.5), and the mean absolute error was 0.18 eV (20% of the mean size) in rev-vdW-DF2, 0.33 (37%) in r²SCAN+rVV10, 0.18 (21%) in optB88-vdW and 0.27 (30%) in RPBE. These are too few for a pass.", "A lower arrangement may exist. A fragment that is no step's reactant has seldom had such a start.", "Of 161 random states and tops on covered faces, a search twice as long from another seed found one lower by over 0.1 eV for 29 (18%), by 1.12 eV at most, and only a higher one for 25. It found one for 1 of the 2 that had none.", "In 14 random cases with no spin in the narrower cells, VASP's r²SCAN+rVV10 gave the saddles' heights over their two ends within 0.008 eV of this program's on average (1.0% of their mean size), and 0.04 eV at worst."], "search": "The learned potential PET-MAD relaxed 64 starts, and then 32 changes to the lowest. Some were set aside, as it broke up (4 starts). Another learned potential relaxed the lowest again. DFT relaxed 4 of the proposed structures.", "reaction": "3 SiH4(g) → SiH3SiH2SiH2* + 2.5 H2(g)", "its_energy_eV": {"covered": {"rev-vdW-DF2": -1.15, "r²SCAN+rVV10": -1.26, "optB88-vdW": -1.13, "RPBE": 0.03, "range": "1.29 eV, 145% of their mean size (0.13 eV without RPBE)", "signs": "too near zero to tell"}, "clean": {"rev-vdW-DF2": -1.06, "r²SCAN+rVV10": -1.17, "optB88-vdW": -1.0, "RPBE": -0.12}}, "rise_from_the_clean_face_eV": {"rev-vdW-DF2": -0.09, "r²SCAN+rVV10": -0.09, "optB88-vdW": -0.13, "RPBE": 0.15, "range": "0.28 eV, 243% of their mean size (0.04 eV without RPBE)", "signs": "differ, but only by RPBE's"}, "in_rev-vdW-DF2": {"bonded": "Si to 1 Ni and 1 Si; H to 1 Ni", "bonded_on_the_clean_face": "Si to 1 Ni and 1 Si; H to 1 Ni", "bonds_to_the_slab_Å": {"Si1–Si(s)": [2.32], "Si1–Ni(s)": [2.51], "H3–Ni(s)": [1.71]}, "own_bonds_Å": {"Si1–H2": 1.5, "Si1–H3": 1.6, "Si1–Si4": 2.35, "Si4–H5": 1.5, "Si4–H6": 1.5, "Si4–Si7": 2.35, "Si7–H8": 1.5, "Si7–H9": 1.5, "Si7–H10": 1.5}, "bader_charge_e": -0.11, "bader_charges_e": {"Si1": 1.08, "Si4": 1.29, "Si7": 1.94}, "work_function_eV": {"the_layer_alone": 3.88, "with_it": 3.93}, "wavenumbers_cm-1": "51 56 75 84 125 166 193 263 348 388 426 452 478 503 611 640 656 724 833 884 895 910 1137 1567 2079 2089 2115 2122 2125 2145", "to_the_nearest_spectators_Å": ["Si1–H(l) 3.06"], "structure_Å": "Si1 0.00 0.00 2.00; H2 1.14 -0.42 2.88; H3 -0.57 -1.44 1.58; Si4 -1.74 0.98 3.24; H5 -1.25 1.08 4.66; H6 -2.05 2.38 2.80; Si7 -3.68 -0.35 3.23; H8 -4.64 0.04 2.14; H9 -4.40 -0.21 4.54; H10 -3.31 -1.79 3.05; Ni(s) -0.49 -1.27 -0.11; Si(s) 0.78 0.78 -0.04; H(l) 2.50 1.77 2.07"}, "notes": ["Some of the clean face's values are from a cell of another width."], "run_times": ["a search for a fragment's layers with the learned potential PET-MAD (276 atoms): 7,691 s on 16 vCPUs (AMD EPYC).", "anneals by molecular dynamics, and relaxations with a learned potential, and not DFT (146 atoms): 81 s on one shared H100.", "relaxations with a learned potential, and not DFT, 2 runs (146 to 156 atoms): 2 s each on one shared H100.", "rev-vdW-DF2 relaxation of a slab in our DFT code, 8 runs (146 to 156 atoms): 213 to 732 s each on 16 vCPUs (AMD EPYC, Intel Xeon).", "rev-vdW-DF2 single point on a slab in our DFT code, with a search for lower electronic states, 5 runs (146 to 156 atoms): 151 to 984 s each on 16 vCPUs (AMD EPYC, Intel Xeon).", "a search for a fragment's poses with the learned potential PET-MAD (130 atoms): 1,501 s on 16 vCPUs (Intel Xeon).", "a search for a fragment's poses among spectators with the learned potential PET-MAD (156 atoms): 651 s on 16 vCPUs (AMD EPYC).", "r²SCAN+rVV10 single point on a slab in our DFT code, with a search for lower electronic states, 2 runs (146 to 156 atoms): 288 to 293 s each on 16 vCPUs (AMD EPYC).", "optB88-vdW single point on a slab in our DFT code, with a search for lower electronic states, 2 runs (146 to 156 atoms): 77 to 265 s each on 16 vCPUs (AMD EPYC, Intel Xeon).", "RPBE single point on a slab in our DFT code, with a search for lower electronic states, 2 runs (146 to 156 atoms): 93 to 102 s each on 16 vCPUs (AMD EPYC, Intel Xeon).", "rev-vdW-DF2 force constants of an adsorbate by finite differences in our DFT code, 2 runs (156 atoms): 699 to 709 s each on 16 vCPUs (AMD EPYC)."]}